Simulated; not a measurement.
{"formula": "La2HfSe5", "space_group": "Pnma", "property": "phonon spectrum", "method": {"name": "harmonic phonons by finite displacements in r²SCAN", "program": "The DFT code for the forces and phonopy 4.13 for the interpolation, with our own scripts for the force constants and sums", "known_error": "In our tests of r²SCAN on insulators without moments, the highest optical frequency at Γ, without any longitudinal shift, was typically 1.3% from the measured one (91 crystals) and the entropy at 298 K 1.2% (62), with nine in ten within about 6 and 4%, but one soft polar mode was 30% too low."}, "notes": ["The force constants are from frozen waves at 8 distinct wavevectors, on a superlattice that is at least 15 Å across.", "The LO–TO splitting is from Born charges and ε∞ found by perturbation theory with r²SCAN.", "The optical frequencies at Γ are without the shift of the longitudinal modes.", "The sums over the modes are given whether or not the crystal survives to each temperature, and leave out anharmonicity and thermal expansion.", "An instability between the calculated wavevectors could be missed, as could a weak one to a uniform strain.", "The Debye temperature is that of a Debye spectrum with the same mean frequency, and can lie far from the usual one, which rests on the sound waves.", "The dispersion's lines are in the reciprocal axes of the conventional cell, and run from Γ up to the wave that doubles the primitive cell. A point with * is interpolated, which is least sure for the lowest branches, and can make a real mode imaginary. At ζ = 0 the longitudinal modes have their shift for that direction. Only the lowest and the highest modes are listed, and … stands for the rest.", "Wavevectors q are in the reciprocal axes of the conventional cell.", "The values leave out spin–orbit coupling.", "The remaining notes are on the crystal's structure and ground state.", "The gap in r²SCAN is typically 20 to 30% too narrow, by our tests."], "structure": {"cell": {"a": 12.05, "b": 8.554, "c": 7.77}, "sites": [["La", "8d", 0.1723, -0.0001, 0.0561], ["Hf", "4c", 0.0086, 0.25, 0.5728], ["Se", "4c", 0.0057, 0.25, 0.9414], ["Se", "4c", 0.1898, 0.25, 0.3593], ["Se", "4c", 0.2929, 0.25, 0.8399], ["Se", "8d", 0.0741, 0.5351, 0.6756]], "relaxed_in": "r²SCAN", "starting_structure": "a calculated one from the Materials Project"}, "values": {"has_imaginary_modes": false, "highest_frequency_cm-1": 222, "optical_frequencies_at_gamma_cm-1": [39, 46, 51, 52, 57, 61, 68, 71, 71, 71, 74, 74, 75, 82, 83, 83, 84, 84, 85, 88, 89, 90, 90, 94, 97, 97, 98, 99, 103, 104, 104, 111, 112, 115, 118, 121, 121, 121, 123, 124, 125, 126, 126, 128, 131, 132, 133, 133, 134, 135, 136, 137, 143, 143, 144, 144, 145, 145, 147, 150, 151, 155, 156, 157, 158, 159, 161, 161, 162, 162, 166, 168, 168, 172, 176, 178, 179, 181, 182, 187, 188, 188, 189, 191, 196, 196, 197, 197, 200, 201, 201, 202, 208], "highest_longitudinal_frequency_at_gamma_cm-1": 222, "frequencies_at_zone_boundary_cm-1": {"q = (1/2, 0, 0)": [24, 24, 32, 32, 49, 49, 56, 56, 67, 67, 68, 68, 73, 73, 74, 74, 78, 78, 82, 82, 83, 83, 90, 90, 94, 94, 96, 96, 99, 99, 103, 103, 108, 108, 110, 110, 115, 115, 119, 119, 120, 120, 124, 124, 125, 125, 129, 129, 132, 132, 134, 134, 139, 139, 140, 140, 141, 141, 147, 147, 148, 148, 152, 152, 154, 154, 160, 160, 161, 161, 164, 164, 168, 168, 170, 170, 172, 172, 178, 178, 187, 187, 189, 189, 190, 190, 195, 195, 195, 195, 200, 200, 202, 202, 211, 211], "q = (0, 0, 1/2)": [35, 35, 48, 48, 54, 54, 65, 65, 66, 66, 70, 70, 71, 71, 71, 71, 79, 79, 81, 81, 84, 84, 84, 84, 90, 90, 91, 91, 101, 101, 101, 101, 102, 102, 109, 109, 111, 111, 116, 116, 119, 119, 124, 124, 126, 126, 130, 130, 132, 132, 136, 136, 137, 137, 141, 141, 145, 145, 148, 148, 150, 150, 151, 151, 152, 152, 157, 157, 162, 162, 163, 163, 169, 169, 176, 176, 177, 177, 179, 179, 185, 185, 188, 188, 189, 189, 194, 194, 194, 194, 197, 197, 203, 203, 207, 207], "q = (1/2, 1/2, 0)": [41, 41, 41, 41, 54, 54, 54, 54, 70, 70, 70, 70, 75, 75, 75, 75, 82, 82, 82, 82, 91, 91, 91, 91, 97, 97, 97, 97, 102, 102, 102, 102, 106, 106, 106, 106, 113, 113, 113, 113, 120, 120, 120, 120, 126, 126, 126, 126, 133, 133, 133, 133, 138, 138, 138, 138, 144, 144, 144, 144, 149, 149, 149, 149, 157, 157, 157, 157, 163, 163, 163, 163, 168, 168, 168, 168, 172, 172, 172, 172, 185, 185, 185, 185, 193, 193, 193, 193, 201, 201, 201, 201, 210, 210, 210, 210], "q = (0, 1/2, 0)": [44, 44, 50, 50, 52, 52, 54, 54, 59, 59, 70, 70, 70, 70, 75, 75, 79, 79, 87, 87, 91, 91, 97, 97, 97, 97, 98, 98, 101, 101, 102, 102, 104, 104, 105, 105, 106, 106, 115, 115, 122, 122, 124, 124, 125, 125, 125, 125, 133, 133, 134, 134, 137, 137, 137, 137, 144, 144, 145, 145, 147, 147, 155, 155, 156, 156, 158, 158, 161, 161, 162, 162, 164, 164, 167, 167, 171, 171, 174, 174, 186, 186, 188, 188, 189, 189, 197, 197, 197, 197, 202, 202, 207, 207, 216, 216], "q = (0, 1/2, 1/2)": [46, 46, 49, 49, 58, 58, 59, 59, 71, 71, 72, 72, 73, 73, 74, 74, 76, 76, 79, 79, 79, 79, 87, 87, 90, 90, 92, 92, 103, 103, 104, 104, 105, 105, 115, 115, 116, 116, 119, 119, 121, 121, 124, 124, 124, 124, 126, 126, 136, 136, 137, 137, 141, 141, 142, 142, 142, 142, 144, 144, 146, 146, 148, 148, 150, 150, 151, 151, 160, 160, 164, 164, 164, 164, 170, 170, 174, 174, 177, 177, 182, 182, 188, 188, 190, 190, 191, 191, 196, 196, 202, 202, 206, 206, 209, 209], "q = (1/2, 1/2, 1/2)": [47, 47, 47, 47, 61, 61, 61, 61, 66, 66, 66, 66, 71, 71, 71, 71, 76, 76, 76, 76, 88, 88, 88, 88, 96, 96, 96, 96, 103, 103, 103, 103, 112, 112, 112, 112, 113, 113, 113, 113, 122, 122, 122, 122, 126, 126, 126, 126, 134, 134, 134, 134, 141, 141, 141, 141, 144, 144, 144, 144, 146, 146, 146, 146, 151, 151, 151, 151, 163, 163, 163, 163, 168, 168, 168, 168, 176, 176, 176, 176, 184, 184, 184, 184, 193, 193, 193, 193, 199, 199, 199, 199, 206, 206, 206, 206], "q = (1/2, 0, 1/2)": [49, 49, 50, 50, 51, 51, 59, 59, 61, 61, 72, 72, 72, 72, 73, 73, 78, 78, 82, 82, 82, 82, 82, 82, 92, 92, 94, 94, 97, 97, 101, 101, 105, 105, 110, 110, 112, 112, 114, 114, 120, 120, 122, 122, 123, 123, 131, 131, 133, 133, 134, 134, 140, 140, 141, 141, 141, 141, 146, 146, 146, 146, 150, 150, 156, 156, 158, 158, 162, 162, 165, 165, 172, 172, 175, 175, 176, 176, 179, 179, 184, 184, 186, 186, 191, 191, 191, 191, 194, 194, 199, 199, 205, 205, 207, 207]}, "dispersion_cm-1": {"(ζ, 0, 0)": {"ζ = 0": [0, 0, 0, 39, 46, 51, 54, 57, 61, 68, 71, 71, 71, 74, 75, 82, 83, "…", 201, 201, 201, 208, 213], "ζ = 1/4*": [13, 17, 23, 38, 43, 52, 57, 59, 60, 67, 68, 71, 72, 74, 76, "…", 200, 202, 202, 209, 212], "ζ = 1/2": [24, 24, 32, 32, 49, 49, 56, 56, 67, 67, 68, 68, 73, 73, 74, 74, 78, 78, 82, 82, 83, 83, 90, 90, 94, 94, 96, 96, 99, 99, "…", 195, 195, 195, 195, 200, 200, 202, 202, 211, 211]}, "(0, ζ, 0)": {"ζ = 0": [0, 0, 0, 39, 46, 51, 52, 57, 61, 68, 71, 71, 71, 74, 74, 75, 82, "…", 201, 201, 201, 208, 222], "ζ = 1/4*": [24, 26, 39, 46, 50, 53, 54, 57, 63, 65, 65, 68, 68, 76, 77, "…", 201, 204, 206, 207, 221], "ζ = 1/2": [44, 44, 50, 50, 52, 52, 55, 55, 59, 59, 70, 70, 70, 70, 75, 75, 79, 79, 87, 87, 91, 91, 97, 97, 97, 97, 98, 98, 101, 101, "…", 197, 197, 197, 197, 202, 202, 207, 207, 216, 216]}, "(0, 0, ζ)": {"ζ = 0": [0, 0, 0, 39, 46, 51, 52, 58, 61, 68, 71, 71, 71, 74, 74, 75, 82, "…", 201, 201, 201, 201, 213], "ζ = 1/4*": [19, 28, 41, 45, 49, 51, 55, 56, 58, 69, 70, 70, 71, 75, 76, "…", 199, 202, 203, 204, 211], "ζ = 1/2": [35, 35, 48, 48, 54, 54, 65, 65, 66, 66, 70, 70, 71, 71, 71, 71, 79, 79, 81, 81, 84, 84, 84, 84, 90, 90, 91, 91, 101, 101, "…", 194, 194, 194, 194, 197, 197, 203, 203, 207, 207]}}, "density_of_states": {"bin_width_cm-1": 20, "percent_of_modes": [0, 1, 6, 11, 12, 11, 15, 14, 12, 11, 6]}, "mean_frequency_cm-1": 128, "mean_frequency_by_element_cm-1": {"La": 104, "Hf": 110, "Se": 142}, "debye_temperature_of_the_mean_frequency_K": 246, "widest_gap_cm-1": 0, "zero_point_energy_meV_per_atom": 23.9, "vibrational_free_energy_meV_per_atom": {"50 K": 23, "100 K": 18, "200 K": -6, "298 K": -42, "600 K": -194, "1000 K": -457}, "vibrational_entropy_J_per_K_mol_atoms": {"50 K": 5.1, "100 K": 15.2, "200 K": 29.9, "298 K": 39.3, "600 K": 56.4, "1000 K": 69.1}, "isochoric_heat_capacity_J_per_K_mol_atoms": {"50 K": 10.0, "100 K": 18.7, "200 K": 23.1, "298 K": 24.1, "600 K": 24.7, "1000 K": 24.9}, "isochoric_specific_heat_at_298_K_J_per_g_K": 0.226, "mean_on_site_force_constant_N_per_m": {"La": 101, "Hf": 155, "Se": 102}, "rms_displacement_along_one_axis_at_298_K_Å": {"La": 0.091, "Hf": 0.083, "Se": 0.091}, "rms_displacement_along_one_axis_at_0_K_Å": {"La": 0.037, "Hf": 0.033, "Se": 0.042}, "rms_displacement_by_axis_at_298_K_Å": {"La": {"a": 0.099, "b": 0.08, "c": 0.094}, "Hf": {"a": 0.084, "b": 0.084, "c": 0.08}, "Se": {"a": 0.099, "b": 0.086, "c": 0.088}}}, "ground_state": {"method": "r²SCAN", "program": "dft", "energy_above_hull_meV_per_atom": 0, "magnetic_order": "none"}, "notes_on_the_results": {"notes": ["The zone's boundary is listed only where a wave doubles the cell. The softest mode there has 43% of its kinetic energy on Se, 40% on La and 17% on Hf, and moves the atoms mostly along c. La moves furthest.", "The spectrum has no gap wider than 6 cm⁻¹."]}, "run_times": {"this_property": ["r²SCAN single point, 119 runs: from 25 s (32 atoms, 32 k-points) to 4.7 min (64 atoms, 16 k-points) on 16 vCPUs, summing to 3.8 h.", "r²SCAN DFPT permittivity and Born charges with their ground state (32 atoms, 36 k-points, further k-points of its own for the field's response): 2.8 min on 16 vCPUs (AMD EPYC).", "phonopy, phonon spectrum and thermal properties from given force constants (32 atoms): 5 s on 4 vCPUs (AMD EPYC).", "phonopy, phonon density of states from given force constants (32 atoms): 2 s on 4 vCPUs (AMD EPYC).", "phonopy, phonon dispersion from given force constants (32 atoms): 2 s on 4 vCPUs (AMD EPYC).", "Together these used 62 vCPU-hours."]}}